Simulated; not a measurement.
{"formula": "Sr2Ag2Sn", "space_group": "P4/mbm", "property": "relaxed structure and formation energy", "method": {"name": "r²SCAN", "program": "dft", "known_error": "On alloys and other crystals with few anions or none in our tests, it missed measured formation enthalpies by 0.05 eV per atom and volumes by 1.5% on average. Its competing phases and elements may have used any of our builds. Put on one zero, their energies agreed within 0.13 meV per atom in nine of ten, but about one magnetic run in fifty ended in another state."}, "notes": ["A learned potential took the relaxation's first steps, and DFT finished it. No distortion of lower symmetry was looked for, except any that an order of spins or orbitals brings, so the crystal may be unstable against one.", "The values with spin–orbit coupling rest on a further run, with no atom moved. All the others leave it out.", "The hull is built from a list of measured and predicted phases of these elements, in the same method. Most of those were relaxed by a learned potential and then loosely by DFT, which in a few left the potential's cell as it was.", "In our tests the cohesive energies of 22 transition metals missed by 0.4 eV per atom on average, and a compound carries its elements' errors in proportion.", "The states at the Fermi level are averaged over about 0.1 eV.", "The formation energy is relative to fcc Sr (ferromagnetic in r²SCAN, unlike the real metal; the moments lower that metal by about 8 meV per Sr atom), fcc Ag and grey Sn.", "r²SCAN puts grey tin, the reference for Sn, about 0.1 eV per atom too far below white tin, the metal (against the real difference in Mehl et al., arXiv:2010.07168). So a metal's formation energy can be about 0.1 eV too high for each Sn atom, as our fit to measured intermetallics also finds, with a wide scatter. That changes its energy above the hull only where elemental Sn is a competing phase."], "structure": {"cell": {"a": 8.042, "c": 4.396}, "sites": [["Sr", "4g", 0.1837, 0.6837, 0], ["Ag", "4h", 0.3802, 0.8802, 0.5], ["Sn", "2b", 0, 0, 0.5]], "relaxed_in": "r²SCAN", "before_relaxation": {"source": "a calculated one from the Alexandria database", "space_group": "P4/mbm", "cell": {"a": 8.129, "c": 4.406}, "sites": [["Sr", "4g", 0.1814, 0.6814, 0], ["Ag", "4h", 0.3789, 0.8789, 0.5], ["Sn", "2b", 0, 0, 0.5]]}}, "values": {"formation_energy_eV_per_atom": -0.391, "energy_above_hull_meV_per_atom": 105, "cohesive_energy_eV_per_atom": 2.91, "band_gap_eV": 0.0, "states_at_fermi_level_per_eV_per_atom": 0.41, "unenhanced_sommerfeld_coefficient_mJ_per_K2_per_mol_of_atoms": 0.97, "density_g_per_cm3": 5.95, "volume_Å3_per_atom": 28.43, "magnetic_order": "none", "formation_energy_with_spin_orbit_eV_per_atom": -0.391, "band_gap_with_spin_orbit_eV": 0.0, "states_at_fermi_level_with_spin_orbit_per_eV_per_atom": 0.41, "dimensions_of_bonding": 3, "is_polar": false, "nearest_neighbours_Å": {"Ag–Ag": 2.73, "Sr–Ag": 3.13, "Ag–Sn": 3.21}, "neighbours": {"Sr": "6 Ag (2 at 3.13 and 4 at 3.32 Å) and 4 Sn at 3.67 Å", "Ag": "1 Ag at 2.73 Å, 6 Sr (2 at 3.13 and 4 at 3.32 Å) and 2 Sn at 3.21 Å", "Sn": "4 Ag at 3.21 Å and 8 Sr at 3.67 Å [distorted cuboctahedron]"}, "lowest_mixture_of_other_formulas": [{"formula": "SrAg2", "space_group": "Imma", "share_of_atoms": 0.4, "formation_energy_eV_per_atom": -0.287, "structure_is_from": "the Materials Project"}, {"formula": "SrAgSn", "space_group": "Imm2", "share_of_atoms": 0.4, "formation_energy_eV_per_atom": -0.578, "structure_is_by_analogy": true}, {"formula": "Sr2Sn", "space_group": "Pnma", "share_of_atoms": 0.2, "formation_energy_eV_per_atom": -0.753, "structure_is_from": "the Materials Project"}], "energy_above_that_mixture_meV_per_atom": 105}, "notes_on_the_results": {"notes": ["Another structure of this formula, one from OQMD in space group C2/c, lies 95 meV per atom below the crystal. That structure has a formation energy of −0.486 eV per atom and 27.8 Å³ per atom, and is listed with 10 atoms in its primitive cell. On its own mesh of k-points, that structure's gap is zero in r²SCAN.", "No lower state came from starting with parallel spins."]}, "run_times": {"relaxation_and_ground_state": ["The learned potential PET-MAD, first guess at the structure, which DFT may not use (10 atoms): 12 s on 4 vCPUs (Intel Xeon).", "r²SCAN single point, 5 runs (10 atoms): from 9 s (108 k-points, light settings) to 20 s (108 k-points, spin-polarised, light settings) on 4 vCPUs, summing to 74 s.", "r²SCAN relaxation, 2 runs (10 atoms): 9 s (160 k-points, 4 steps) and 14 s (300 k-points, 5 steps) on 16 vCPUs (Intel Xeon).", "r²SCAN single point with band energies (10 atoms, 160 k-points, bands at 103 k-points): 12 s on 16 vCPUs (Intel Xeon).", "r²SCAN single point with density of states (10 atoms, 64 k-points, 512-point k-mesh for the density of states): 18 s on 4 vCPUs (Intel Xeon).", "r²SCAN+SOC single point with density of states (10 atoms, 64 k-points, 512-point k-mesh for the density of states): 26 s on 16 vCPUs (Intel Xeon).", "Together these used 23 vCPU-minutes."]}}